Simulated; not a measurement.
{"formula": "Zr2Ir2Al", "space_group": "Immm", "property": "electric field gradients and quadrupole couplings", "method": {"name": "r²SCAN", "program": "dft", "known_error": "These runs use's own PAW data, which differ from the ground state's."}, "notes": ["The gradients are for atoms at rest. Vzz is the tensor's principal value of largest size. A coupling is the size of eQVzz/h, for the isotope's tabulated quadrupole moment Q (Stone, IAEA, INDC(NDS)-0833, 2021).", "Spin–orbit coupling is left out, which can move the gradients at and beside Ir. In our tests it moved some heavy elements' by next to nothing, and Bi's in Bi₂Se₃ by over half."], "caution": "Some of these results are doubtful; see the notes after them.", "structure": {"cell": {"a": 4.122, "b": 5.58, "c": 7.852}, "sites": [["Zr", "4i", 0, 0, 0.3008], ["Ir", "4g", 0, 0.2609, 0], ["Al", "2b", 0, 0.5, 0.5]], "relaxed_in": "r²SCAN", "starting_structure": "a calculated one from the Alexandria database"}, "values": {"sites": {"Zr": {"Vzz_1e21_V_per_m2": -3.53, "asymmetry": 0.6, "isotope": "91Zr", "quadrupole_coupling_size_MHz": 15.0, "highest_NQR_line_MHz": 4.24}, "Ir": {"Vzz_1e21_V_per_m2": 23.7, "asymmetry": 0.95, "Vzz_axis": "along c", "isotope": "191Ir", "quadrupole_coupling_size_MHz": 467, "highest_NQR_line_MHz": 266}, "Al": {"Vzz_1e21_V_per_m2": 5.04, "asymmetry": 0.67, "isotope": "27Al", "quadrupole_coupling_size_MHz": 17.9, "highest_NQR_line_MHz": 5.0}}}, "ground_state": {"method": "r²SCAN", "program": "dft", "energy_above_hull_meV_per_atom": 53, "magnetic_order": "none"}, "notes_on_the_results": {"notes": ["By Löwdin's projections in the DFT code, Ir's d orbitals hold 8.06 electrons, and dxy + dx²−y² − (dxz + dyz)/2 − dz² is −0.02, with z along the axis of Vzz. These counts move charge from anions to cations, so they compare only between sites with like neighbours, and to about 0.03 electron. A positive imbalance makes Vzz more positive, but uneven p orbitals, which aren't counted, often outweigh it.", "The gradient at Ir is less sure than the known error says.", "At Zr and Al, a coarser mesh of k-points may change the gradient by up to a quarter, or by 0.04 × 10²¹ V/m² where it is small.", "Where the asymmetry is near 1, Vzz's sign and axis say little."]}, "run_times": {"this_property": ["r²SCAN single point with electric field gradients (5 atoms, 4,800 k-points): 85 s on 4 vCPUs (Intel Xeon).", "r²SCAN single point with electric field gradients on a coarser k-mesh as a check (5 atoms, 2,048 k-points): 18 s on 4 vCPUs (Intel Xeon).", "r²SCAN single point (5 atoms, 1,152 k-points): 15 s on 4 vCPUs (AMD EPYC).", "Together these used 7.9 vCPU-minutes."]}}